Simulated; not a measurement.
{"formula": "MgGaAlTeSe3", "space_group": "P1", "property": "lattice thermal conductivity", "of": {"temperature_K": 600}, "method": {"name": "the phonons' Boltzmann equation with three-phonon, four-phonon and isotope scattering, and wave-like tunnelling between branches, on forces from r²SCAN+rVV10", "program": "The DFT code, phono3py 4.13 and FourPhonon 1.3, with our own scripts for the force constants", "known_error": "In our test of r²SCAN near 300 K on 44 crystals that are bonded in three dimensions, it lay typically 13% above single crystals' measured values and 50% above polycrystals', and one in ten was off by a factor of 2."}, "notes": ["Ga and Al are ordered here on sites with like surroundings, over which a real sample may mix them at random. The conductivity is the ordered model's. Scattering by disorder is left out, so the disordered alloy's may be several times lower, above all where it mixes unlike masses.", "The conductivity is a mean over directions, for the perfect lattice as it is at 0 K, whether or not that survives to this temperature.", "The force constants were fitted to the forces in 296 randomly displaced supercells, with Born charges found by perturbation theory with r²SCAN.", "The strongest bonds set the cubic forces' share, which says little of a loosely held atom.", "The carriers' medians are weighted by the heat that each mode carries, and that of the free path needn't be the product of the other two. These medians follow whichever modes still carry the heat, so more scattering can raise them.", "Branches are counted from the lowest at each wavevector.", "The phonons' mesh has 1,573 wavevectors, and a listed mode's share of the heat is that of all its equivalent wavevectors together. The modes nearest Γ also stand for the longer waves that the mesh misses, so their shares, and those of the lowest frequencies, depend on the mesh.", "Tunnelling between branches is in the conductivity, and is left out of the shares of the heat and of the medians.", "An element's sites are numbered in the order in which the structure lists them.", "Wavevectors q are in the reciprocal axes of the conventional cell.", "The values leave out spin–orbit coupling.", "The remaining notes are on the crystal's structure and ground state.", "The gap in r²SCAN+rVV10 is typically 20 to 30% too narrow, by our tests."], "structure": {"cell": {"a": 5.798, "b": 5.914, "c": 6.777, "alpha": 114.26, "beta": 114.51, "gamma": 91.06}, "sites": [["Mg", "1a", 0, 0, 0], ["Ga", "1a", 0.5276, 0.4895, 0.0132], ["Al", "1a", 0.7862, 0.2624, 0.5235], ["Te", "1a", 0.4071, 0.8624, 0.2974], ["Se", "1a", 0.1528, 0.1306, 0.7461], ["Se", "1a", 0.6255, 0.5963, 0.7429], ["Se", "1a", 0.9007, 0.3941, 0.2786]], "relaxed_in": "r²SCAN+rVV10", "starting_structure": "a calculated one from the Open Quantum Materials Database"}, "values": {"conductivity_W_per_m_K": 3.1, "conductivity_by_axis_W_per_m_K": {"a": 2.7, "b": 2.8, "c": 3.6}, "principal_conductivities_W_per_m_K": [2.7, 2.8, 3.9], "isotopically_pure_conductivity_W_per_m_K": 3.1, "conductivity_in_100_nm_grains_W_per_m_K": 2.1, "conductivity_by_axis_within_one_100_nm_grain_W_per_m_K": {"a": 1.8, "b": 1.9, "c": 2.4}, "frequency_below_which_heat_is_carried_in_100_nm_grains_cm-1": {"50%": 44, "90%": 94}, "percent_of_heat_by_the_lowest_three_branches_in_100_nm_grains": 78, "lattice_thermal_diffusivity_mm2_per_s": 2.1, "isochoric_heat_capacity_MJ_per_m3_K": 1.51, "heat_carriers": {"median_free_path_nm": 44, "median_speed_km_per_s": 2.2, "median_lifetime_ps": 18, "percent_of_heat_capacity_that_carries_half_the_heat": 1.1}, "frequency_below_which_heat_is_carried_cm-1": {"50%": 37, "90%": 84}, "percent_of_heat_by_frequency_cm-1": {"0 to 10": 2, "10 to 20": 17, "20 to 30": 18, "30 to 40": 18, "40 to 50": 17, "50 to 60": 9, "60 to 70": 4, "70 to 80": 3, "80 to 90": 3, "90 to 100": 3, "over 100": 5}, "percent_of_heat_by_branch": {"1": 33, "2": 29, "3": 23, "4": 3, "5": 2, "6": 2, "7 to 21": 9}, "modes_that_carry_the_most_heat": [{"branch": 1, "at": "q = (1/13, 0, 0)", "equivalent_wavevectors": 2, "frequency_cm-1": 9, "speed_km_per_s": 2.8, "lifetime_ps": 130, "percent_of_heat": 1.6}, {"branch": 3, "at": "q = (1/13, 0, 0)", "equivalent_wavevectors": 2, "frequency_cm-1": 19, "speed_km_per_s": 3.8, "lifetime_ps": 63, "percent_of_heat": 1.4}, {"branch": 3, "at": "q = (0, 0, 1/11)", "equivalent_wavevectors": 2, "frequency_cm-1": 20, "speed_km_per_s": 3.7, "lifetime_ps": 58, "percent_of_heat": 1.2}, {"branch": 3, "at": "q = (0, 1/11, 0)", "equivalent_wavevectors": 2, "frequency_cm-1": 22, "speed_km_per_s": 3.8, "lifetime_ps": 49, "percent_of_heat": 1.2}, {"branch": 1, "at": "q = (0, 1/11, 0)", "equivalent_wavevectors": 2, "frequency_cm-1": 11, "speed_km_per_s": 2.8, "lifetime_ps": 81, "percent_of_heat": 1.2}, {"branch": 3, "at": "q = (0, 1/11, −1/11)", "equivalent_wavevectors": 2, "frequency_cm-1": 25, "speed_km_per_s": 4.2, "lifetime_ps": 36, "percent_of_heat": 1.1}, {"branch": 2, "at": "q = (1/13, 0, 0)", "equivalent_wavevectors": 2, "frequency_cm-1": 12, "speed_km_per_s": 2.6, "lifetime_ps": 100, "percent_of_heat": 1.1}, {"branch": 3, "at": "q = (1/13, 0, −1/11)", "equivalent_wavevectors": 2, "frequency_cm-1": 23, "speed_km_per_s": 4.1, "lifetime_ps": 37, "percent_of_heat": 1.1}], "heat_capacity_weighted_anharmonic_linewidth_percent_of_frequency": 2.1, "cubic_forces_at_classical_thermal_displacements_percent_of_harmonic": 26, "four_phonon_percent_of_heat_carrying_phonons_scattering": 14, "tunnelling_percent_of_conductivity": 3}, "ground_state": {"method": "r²SCAN+rVV10", "program": "dft", "energy_above_hull_meV_per_atom": 37, "magnetic_order": "none"}, "notes_on_the_results": {"notes": ["The direction of the lowest principal value lies 25° from a.", "The conductivity would be 17% higher without four-phonon scattering, and 1% lower in the relaxation-time approximation.", "Our own correction for the longest sound waves, which phono3py's mesh samples poorly, gives 10% of the conductivity.", "The grains' walls are taken to scatter every phonon. The conductivity in grains includes 0.08 W/(m K) of tunnelling, which was calculated again with the walls' scattering added to the modes' widths. The values by axis within one grain include tunnelling.", "By the fitted force constants, the lowest optical mode at Γ is 71 cm⁻¹, with 43% of its kinetic energy on Se (22% on Se3 and 11% on Se1) and 39% on Te; and the lowest mode of the waves that double the cell, at q = (0, 1/2, 1/2), is 38 cm⁻¹, with 40% of its kinetic energy on Se (19% on Se1 and 18% on Se2), 37% on Te and 14% on Ga. Under 40 cm⁻¹ the fit can be off by tens of cm⁻¹, and can hide a weak instability. A mode can be low because its atoms are heavy, so these shares needn't show which atom is held most loosely.", "A separate calculation of its harmonic spectrum, by frozen waves, found no imaginary mode at its own wavevectors."]}, "run_times": {"this_property": ["Drawing of randomly displaced supercells: 2 s on 4 vCPUs (AMD EPYC).", "r²SCAN+rVV10 single point, 208 runs: from 7 s (21 atoms, 18 k-points) to 16 s (35 atoms, 12 k-points) on 16 vCPUs (AMD EPYC), summing to 37 min.", "r²SCAN+rVV10 single point, 92 runs: from 14 s (21 atoms, 9 k-points) to 23 s (28 atoms, 2×2×2 k-mesh) on 4 vCPUs (AMD EPYC), summing to 27 min.", "r²SCAN DFPT permittivity and Born charges with their ground state (7 atoms, 100 k-points, further k-points of its own for the field's response): 23 s on 16 vCPUs (AMD EPYC).", "phono3py and FourPhonon, phonon Boltzmann transport with three-phonon scattering and randomly sampled four-phonon processes, after a fit of force constants to given forces (7 atoms, 1,573 three-phonon q-points): 9.8 min on 16 vCPUs (AMD EPYC).", "Together these used 14 vCPU-hours."]}}